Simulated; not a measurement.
{"formula": "Sr2TiO3F2", "space_group": "P4/nmm", "property": "point defect", "of": {"defect": "S on F's site", "site": ["F", "2c", 0.25, 0.25, 0.5566]}, "method": {"name": "r²SCAN supercell at one k-point, searched from several starting structures in PBEsol, relaxed in VASP, given its energies by single points in our DFT code, corrected for its size, and set against HSE06's band edges", "program": "VASP 6.6.1 for the supercells' structures, with our DFT code for their energies, our DFT code for the band edges and the permittivity, and pydefect 0.10.1 for the correction", "known_error": "Twenty-four acceptors' levels were 0.26 eV from measured ones on average, and mostly too deep; formation energies were 0.5 eV off for Schottky and Frenkel pairs, nearly all in halides, and a like calculation of neutral oxygen vacancies was 0.8 eV off. All those tests but the oxygen vacancies' had VASP's energies for the supercells, and not our DFT code's. The cells weren't relaxed again in our DFT code, which would usually change the energies only slightly."}, "notes": ["Charges from +1 to −1 were calculated, in a supercell of 128 atoms whose images lie 10.7 Å apart. There, at one mean-value k-point, away from Γ, VASP relaxed eleven defect structures with PBEsol, and then, with r²SCAN, the best at each charge that the defect held. A relaxation stops, often at its first step in the second functional, once it is predicted to gain under 4 meV more in the first or 8 meV in the second, and that gain is counted. One that runs out of steps may have up to 50 meV left. The size correction (after Kumagai and Oba) uses a static permittivity of 10 to 22 by axis. Of two sites it is on the one that is lowest at a charge of −1, by 3.20 eV in PBEsol. Its other charges were started only there, and on another site its levels may differ.", "Only the nearest neighbours are listed, so longer bonds may be left out. In such a compound of Ti, HSE06's gap may be too wide as well as too narrow, and the levels' depths err with it. The edges' error also passes into the formation energies of charged states, and of those with a shallow or localised carrier.", "The remaining notes are on the crystal's structure and ground state.", "The gap in r²SCAN is typically 20 to 30% too narrow, by our tests."], "caution": "Some of these results are doubtful; see the notes after them.", "values": {"host_band_gap_eV": 3.96, "stable_charges": [-1], "further_charges_may_be_stable": true, "transition_levels": [], "formation_energy_with_fermi_level_at_valence_band_top_eV": {"-1": 2.58}, "formation_energy_with_fermi_level_in_mid_gap_eV": 0.6, "growth_for_these_energies": {"favours_the_defect": "most", "chemical_potentials_from_elements_at_0_K_eV": {"S": -0.04, "F": -3.92}, "in_equilibrium_with": ["the phases into which the crystal would decompose, in its place", "solid SrF₂ from the Materials Project", "solid SrTiO₃ from the Materials Project", "solid TiO₂ from the Materials Project", "solid SrS from the Materials Project", "solid SrSO₄ from the Materials Project"]}}, "structure": {"origin_choice": 2, "cell": {"a": 3.778, "c": 15.694}, "sites": [["Sr", "2c", 0.25, 0.25, 0.0967], ["Sr", "2c", 0.25, 0.25, 0.3966], ["Ti", "2c", 0.25, 0.25, 0.7372], ["O", "2c", 0.25, 0.25, 0.8484], ["O", "4f", 0.75, 0.25, 0.2948], ["F", "2a", 0.75, 0.25, 0], ["F", "2c", 0.25, 0.25, 0.5566]], "relaxed_in": "r²SCAN", "starting_structure": "a calculated one from the Materials Cloud three-dimensional crystals database, as copied in the data set Massive Atomic Diversity"}, "ground_state": {"method": "r²SCAN", "program": "our DFT code", "energy_above_hull_meV_per_atom": 75, "magnetic_order": "none"}, "notes_on_the_results": {"notes": ["Aligned by the mean electrostatic potential, HSE06's valence-band top lies 0.73 eV below r²SCAN's, and its conduction-band bottom 0.52 eV above r²SCAN's, whose gap is 2.70 eV with the supercell's settings. Unless it is said below, a deep level stays put while those edges move, so its depth changes by that edge's shift.", "The formation energies and levels are from single points in our DFT code with r²SCAN, at the same k-point, on the structures that VASP relaxed: the perfect cell's and the defect's at charges of +1 and −1, and also as the trapped hole distorts it. The elements' energies are our DFT code's too, as the chemical potentials are. The structures, the spins, the orbitals that decide which states count and the relaxation that follows a capture are VASP's. So are r²SCAN's own gap and band edges above.", "At a charge of −1, it has 5 Sr at 2.69 to 2.85 Å, 1 Ti at 2.83 Å and 4 O at 3.12 Å, where F had 5 Sr at 2.51 to 2.77 Å, 1 Ti at 2.83 Å and 4 O at 3.00 Å. At a charge of +1, it has 4 O at 1.70 to 3.17 Å, 1 Ti at 2.70 Å and 2 Sr at 2.83 Å, where F had 5 Sr at 2.51 to 2.77 Å, 1 Ti at 2.83 Å and 4 O at 3.00 Å (of which 3 Sr are now 2.82 to 3.00 Å away), and one O atom has moved 1.1 Å towards the defect's site.", "These energies put the crystal 75 meV per atom above its competing phases of other formulas, so it is taken as level with them, which narrows the chemical potentials' range or fixes them.", "The following capture's numbers are only for information, and aren't settled, since the energy of one of its two charges isn't. At a charge of 0 the defect can capture an electron from the conduction-band bottom, which frees 3.16 eV. The atoms then move, by 2.3 amu^½ Å in mass-weighted distance, and give 0.86 eV to phonons, so the emission peaks at 2.30 eV. Of that relaxation, 0.34 eV is the correction for the cell's size, mostly for the ions' polarisation beyond it. The motion and its forces are only those within the cell. By the forces that set off that motion, the phonons' mean energy is 58 meV, and so the Huang–Rhys factor is 15. That makes the band 0.53 eV wide at half its height in the cold, and 0.58 eV at 300 K. The two states' parabolas cross 1.5 eV up, which is the classical barrier to capture without light. Any error in HSE06's gap passes into these energies. This capture is at the level (0/−1), 0.80 eV above the valence-band top and 3.16 eV below the conduction-band bottom. That isn't among the levels above, since the state at a charge of 0 misses being stable by 0.13 eV where it comes nearest. In that state the hole traps itself. 62% of its orbital is on one S, with 9% on one O and 6% on one Sr nearby. The S's 5 bonds to Sr, of 2.69 to 2.85 Å, lengthen by between 0.03 and 0.07 Å, and its bond to Ti, of 2.83 Å, lengthens by 0.05 Å. Farther out, one O at 3.12 Å moves most, by 0.20 Å inwards.", "At a charge of +1, but for the move of the valence-band top to HSE06's, holes are bound hardly more deeply than in the perfect crystal, if at all, and may lie on the host. So that charge isn't counted. Whether a charge more positive than −1 is stable isn't known, since that turns on an energy that this method can't give.", "These numbers aren't settled, and are only for information. With the Fermi level at the valence-band top, the formation energy came out at 0.71 eV at a charge of +1 and 1.78 eV at 0. Counted from the valence-band top, the runs put the level (+1/−1) at 0.94 eV.", "F₂ and O₂ are taken as no richer than at 1000 K and 1 bar, and all else is at 0 K. With the Fermi level less than 1.38 eV below the conduction-band bottom its energy is below zero, so it would form until it had pushed the Fermi level back. No growth is in equilibrium with so unstable a crystal. Its own atoms' chemical potentials are on average 0.07 eV higher than those that are used, and one element's may be many times that, which would shift the formation energies, but not the levels."]}, "run_times": {"this_property": ["Our DFT code, r²SCAN single point (16 atoms, 36 k-points): 7 s on 4 vCPUs (AMD EPYC).", "Our DFT code, HSE06 single point with band energies (16 atoms, 36 k-points, bands at 2 k-points): 45 s on 16 vCPUs (AMD EPYC).", "Our DFT code, r²SCAN single point with band energies (16 atoms, 98 k-points, bands at 4 k-points): 12 s on 4 vCPUs (AMD EPYC).", "Our DFT code, r²SCAN DFPT Γ-point phonons, permittivity and Born charges with their ground state (16 atoms, 36 k-points, further k-points of its own for the field's response): 26 s on 16 vCPUs (AMD EPYC).", "pydefect, finite-size charge corrections, 20 runs: 2 to 9 s each on 4 vCPUs, summing to 77 s.", "Our DFT code, r²SCAN single point, 4 runs (128 atoms, 1 k-point): from 26 s to 3.2 min (charged cell) on 4 vCPUs (Intel Xeon), summing to 9.2 min.", "Our DFT code, r²SCAN single point with band energies (16 atoms, 98 k-points, bands at 18 k-points): 12 s on 4 vCPUs (Intel Xeon).", "Its runs, timed or not, include those on the perfect crystal, and any on an element, but not those behind its hull of competing phases."]}}